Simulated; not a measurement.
{"formula": "DyCuSn", "space_group": "P6_3mc", "property": "vacancy", "of": {"defect": "Dy vacancy", "charge": 0}, "method": {"name": "r²SCAN supercell, relaxed in a fixed cell", "program": "our DFT code", "known_error": "In 25 pure metals the vacancy's energy was 0.3 eV from the measured one on average and up to 1.1 eV off; no alloy or metallic compound was checked, and of magnetic compounds only two oxides, whose O vacancies were 0.3 and 0.9 eV too high."}, "notes": ["The values leave out spin–orbit coupling.", "The remaining notes are on the crystal's structure and ground state.", "Dy is calculated as trivalent, with its 4f electrons held in the core, so their moment and levels are left out. Its PAW file is pslibrary's, regenerated with an added f projector that was set by agreement with VASP.", "The ground state's values with spin–orbit coupling are our DFT code's without it, plus the changes that VASP finds in r²SCAN, since our DFT code can't add it with our PAW files that hold 4f electrons in the core."], "values": {"formation_energy_with_its_atom_put_in_its_element_eV": null, "element_as": null, "change_of_net_moment_without_4f_moments_muB": null}, "structure": {"cell": {"a": 4.503, "c": 7.277}, "sites": [["Dy", "2a", 0, 0, 0], ["Cu", "2b", "1/3", "2/3", 0.1739], ["Sn", "2b", "1/3", "2/3", 0.7693]], "relaxed_in": "r²SCAN", "starting_structure": "a calculated one from the Materials Project"}, "ground_state": {"method": "r²SCAN", "program": "our DFT code", "energy_above_hull_meV_per_atom": 0, "magnetic_order_without_4f_moments": "none"}, "notes_on_the_results": {"notes": ["Its energy isn't settled. It seems to shift the Fermi level of so small a supercell, which can make its energy far too high. In a supercell of 48 atoms that repeats every 10.7 Å, the calculation gave 3.52 eV for the vacancy, against hcp Dy (space group P6_3/mmc; taken without spin, though weak 5d moments would lower that metal by about 20 meV per atom in r²SCAN with 4f frozen). A lone vacancy's energy in this crystal may be very different, so nothing here counts as a value. A learned potential (PET-OMat) gave DFT its first guess."]}, "run_times": {"this_property": ["The learned potential PET-OMat, relaxations of a supercell with a vacancy (47 atoms, 1 defect position): 28 s on 16 vCPUs (AMD EPYC).", "Our DFT code, r²SCAN relaxation in a fixed cell, 2 runs (16 k-points, 4 steps): 26 s (47 atoms) and 52 s (48 atoms) on 16 vCPUs.", "Our DFT code, r²SCAN single point, 5 runs: from 39 s (47 atoms, 16 k-points) to 3.0 min (47 atoms, 144 k-points) on 16 vCPUs (Intel Xeon), summing to 8.5 min.", "Our DFT code, r²SCAN single point (6 atoms, 128 k-points): 5 s on 4 vCPUs (AMD EPYC).", "Together these used 2.7 vCPU-hours.", "Its runs, timed or not, include those on the perfect crystal, but not any shared ones behind its element's energy."]}}